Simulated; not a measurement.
{"formula": "Sc4SbAs2Se", "space_group": "P2/m", "property": "plasma frequency and Fermi velocity", "method": {"name": "r²SCAN", "program": "The DFT code and BoltzTraP2 26.3.1", "known_error": "In our tests on 28 metals, its plasma frequencies missed the measured ones by 13% in the median and were mostly too high, most of all in the magnets Fe and FeSn, at 1.7 and 2.6 times the measured."}, "notes": ["BoltzTraP2 interpolated the bands from 871 irreducible k-points. The sums over the Fermi surface are at 300 K, without spin–orbit coupling. The plasma frequency is Drude's, unscreened. All electrons are taken to have one mean free path λ, which isn't calculated. Correlations that make electrons heavier are left out."], "structure": {"cell": {"a": 6.829, "b": 3.932, "c": 6.855, "beta": 109.33}, "sites": [["Sc", "2m", 0.2477, 0, 0.7341], ["Sc", "2n", 0.2599, 0.5, 0.2677], ["Sb", "1a", 0, 0, 0], ["As", "1f", 0, 0.5, 0.5], ["As", "1g", 0.5, 0, 0.5], ["Se", "1e", 0.5, 0.5, 0]], "relaxed_in": "r²SCAN", "starting_structure": "a calculated one from the Alexandria database"}, "values": {"plasma_frequency_eV": 3.58, "rms_fermi_velocity_1e5_m_per_s": 6.26, "resistivity_times_mean_free_path_1e-16_ohm_m2": 24.1, "lowest_plasma_frequency_eV": 3.46, "highest_plasma_frequency_eV": 3.65, "resistivity_times_mean_free_path_along_best_axis_1e-16_ohm_m2": 23.6, "resistivity_times_mean_free_path_along_worst_axis_1e-16_ohm_m2": 25.2}, "ground_state": {"method": "r²SCAN", "program": "dft", "energy_above_hull_meV_per_atom": 22, "magnetic_order": "none"}, "notes_on_the_results": {"notes": ["The plasma frequency is 3.65 eV at 4° from a, 3.63 along b and 3.46 at 4° from the normal to the ab plane, with a root mean square of 3.58. On their own k-mesh, these sums have 0.27 states per eV and atom at the Fermi level.", "The resistivity times λ is 23.6 × 10⁻¹⁶ Ω m² along b, 23.8 at 7° from the normal to the bc plane and 25.2 at 7° from c, with a harmonic mean of 24.1."]}, "run_times": {"this_property": ["r²SCAN single point with band energies, 5 runs (8 atoms, 250 k-points): from 9 s (bands at 126 k-points) to 19 s (bands at 871 k-points) on 16 vCPUs (AMD EPYC), summing to 65 s.", "BoltzTraP2, band interpolation and Boltzmann transport, 3 runs (8 atoms, 6 bands): from 3 s (126 irreducible k-points) to 4 s (871 irreducible k-points) on 4 vCPUs (AMD EPYC), summing to 10 s.", "Together these used 18 vCPU-minutes."]}}